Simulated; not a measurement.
{"formula": "Sc3Mg8", "space_group": "R-3m", "property": "relaxed structure and formation energy", "method": {"name": "r²SCAN", "program": "dft", "known_error": "On alloys and other crystals with few anions or none in our tests, it missed measured formation enthalpies by 0.05 eV per atom and volumes by 1.5% on average. Its competing phases and elements may have used one too. Put on one zero, their energies agreed within 0.13 meV per atom in nine of ten, but about one magnetic run in fifty ended in another state."}, "notes": ["A learned potential took the relaxation's first steps, and DFT finished it. No distortion of lower symmetry was looked for, except any that an order of spins or orbitals brings, so the crystal may be unstable against one.", "The hull is built from a list of measured and predicted phases of these elements, in the same method. Most of those were relaxed by a learned potential and then loosely by DFT, which in a few left the potential's cell as it was.", "In our tests the cohesive energies of 22 transition metals missed by 0.4 eV per atom on average, and a compound carries its elements' errors in proportion.", "The states at the Fermi level are averaged over about 0.1 eV.", "A label such as Sc1 counts that element's sites, in the structure's order.", "The formation energy is relative to hcp Sc (ferromagnetic in r²SCAN, unlike the real metal; the moments lower it by about 40 meV per atom) and hcp Mg.", "Our list of phases has no other structure of this formula, so none was compared."], "caution": "Some of these results are doubtful; see the notes after them.", "values": {"formation_energy_eV_per_atom": -0.021, "energy_above_hull_meV_per_atom": 13, "cohesive_energy_eV_per_atom": 2.36, "band_gap_eV": 0.0, "states_at_fermi_level_per_eV_per_atom": 0.56, "unenhanced_sommerfeld_coefficient_mJ_per_K2_per_mol_of_atoms": 1.32, "density_g_per_cm3": 2.2, "volume_Å3_per_atom": 22.64, "magnetic_order": "antiferromagnetic", "kind_of_order_is_decided_in_this_method": false, "net_moment_μB_per_formula_unit": 0.0, "dimensions_of_bonding": 3, "is_polar": false, "nearest_neighbours_Å": {"Mg–Mg": 3.0, "Sc–Mg": 3.04}, "neighbours": {"Sc1": "14 Mg (2 at 3.04, 6 at 3.08 and 6 at 3.58 Å)", "Sc2": "13 Mg at 3.06 to 3.53 Å and 1 Sc at 3.17 Å", "Mg1": "10 Mg (4 at 3.00 to 3.07 and 6 at 3.56 to 3.66 Å) and 4 Sc (1 at 3.04 and 3 at 3.09 Å)", "Mg2": "5 Mg (1 at 3.00, 3 at 3.02 and 1 at 3.18 Å) and 6 Sc (3 at 3.15 and 3 at 3.52 Å)", "Mg3": "8 Mg at 3.07 to 3.18 Å and 6 Sc (3 at 3.53 and 3 at 3.58 Å)", "Mg4": "4 Sc (1 at 3.06 and 3 at 3.08 Å) and 10 Mg (4 at 3.08 to 3.10 and 6 at 3.53 to 3.56 Å)"}, "lowest_mixture_of_other_formulas": [{"formula": "ScMg3", "space_group": "P6_3/mmc", "share_of_atoms": 0.909, "formation_energy_eV_per_atom": -0.033, "structure_is_from": "the Materials Project"}, {"formula": "ScMg", "space_group": "Pm-3m", "share_of_atoms": 0.091, "formation_energy_eV_per_atom": -0.039, "structure_is_from": "the Materials Project"}], "energy_above_that_mixture_meV_per_atom": 13}, "structure": {"cell": {"a": 5.044, "c": 33.905}, "sites": [["Sc", "3a", 0, 0, 0], ["Sc", "6c", 0, 0, 0.4533], ["Mg", "6c", 0, 0, 0.0897], ["Mg", "6c", 0, 0, 0.1782], ["Mg", "6c", 0, 0, 0.2721], ["Mg", "6c", 0, 0, 0.3629]], "relaxed_in": "r²SCAN", "before_relaxation": {"source": "a calculated one from the Alexandria database", "space_group": "R-3m", "cell": {"a": 5.043, "c": 34.06}, "sites": [["Sc", "3a", 0, 0, 0], ["Sc", "6c", 0, 0, 0.4534], ["Mg", "6c", 0, 0, 0.0892], ["Mg", "6c", 0, 0, 0.1781], ["Mg", "6c", 0, 0, 0.2722], ["Mg", "6c", 0, 0, 0.363]]}}, "notes_on_the_results": {"notes": ["The relaxed crystal is itself among the listed phases, one from Alexandria.", "The magnetic order is undecided, since the lowest states are too close to rank with confidence. Only some starts reach its moments, and DFT often gives such a metal moments that the real one lacks, so this one's may not be real."]}, "run_times": {"relaxation_and_ground_state": ["The learned potential PET-MAD, first guess at the structure, which DFT may not use (11 atoms): 13 s on 4 vCPUs (Intel Xeon).", "r²SCAN single point, 7 runs (11 atoms): from 8 s (196 k-points, light settings) to 64 s (196 k-points, spin-polarised, light settings) on 4 vCPUs (AMD EPYC), summing to 2.7 min.", "r²SCAN single point, 11 runs (spin-polarised): from 10 s (22 atoms, 98 k-points, light settings) to 49 s (22 atoms, 200 k-points) on 16 vCPUs (AMD EPYC), summing to 4.5 min.", "r²SCAN relaxation, 4 runs (200 k-points): from 7 s (11 atoms, 3 steps) to 89 s (22 atoms, spin-polarised, 4 steps) on 16 vCPUs (AMD EPYC), summing to 2.3 min.", "r²SCAN single point with band energies (22 atoms, 200 k-points, bands at 156 k-points, spin-polarised): 80 s on 16 vCPUs (AMD EPYC).", "Together these used 2.3 vCPU-hours."]}}